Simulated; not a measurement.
{"material": "amorphous SnO₂ on GaN", "family": "amorphous insulators on GaN and silicon carbide", "design": {"channel": "GaN", "host": "Sn", "guest": null, "share": 0.5, "nitrogen": 0}, "what": "one periodic stack of amorphous SnO₂ and GaN(0001), with two interfaces", "formula": "Ga120Sn38H18N120O85", "method": "Quenched from the melt with the learned potential PET-MAD, and partly relaxed in r²SCAN with the channel's inner planes held. The barriers use this stack's line-up, HSE06 edges for the channel, and dielectric-dependent PBE0 edges for the vibrating glass. The channel is two mirrored halves, whose backs are capped with hydrogen and face each other across a gap.", "check_against_measurements": {"summary": "Barriers for holes were compared with 18 photoemission values from three groups, mostly of simple oxides on GaN. A change of insulator within one group's values was 0.63 eV off, against 1.03 eV for predicting no change, but among the metal oxides alone it was hardly better than predicting no change. Barriers for electrons failed the same check (1.6 eV off, no better than no change), and oxynitrides, the interface's own dipole and the other properties are unchecked.", "properties": {"barrier for holes": {"bar": "missed, with an error in a change of 0.63 eV, where 0.5 was allowed and predicting no change gives 1.03", "least_change_taken_as_resolved": "0.65 eV"}}, "failed": {"barrier for electrons": "an error in a change of 1.63 eV, against a bar of 0.50 and 1.60 for predicting no change"}}, "known_limit": "Against 12 measured cases on GaN and SiC, ten of this method's conduction edges were within about 0.8 eV, as often high as low. MgO's was about 3 eV too low, and that of an oxide of Al and Ti 1.5 eV too high. So a change in the barrier for electrons between insulators was no better than predicting none.", "caveats": ["By our own rule, a cell is partly crystallised if its cations' strongest Bragg peak is over half a perfect crystal's. Glassy ones have 0.15 to 0.4 of it, and some lie between.", "The hybrid's gaps of these glasses can miss those of real films by about 2 eV either way. Silica's is 9.9 eV against a measured 8.9 (Afanas'ev and Stesmans, 2000), and MgO's barriers on GaN are 2.3 eV for holes and 0.1 for electrons, against a measured 1.2 and 2.8 (Supardan and colleagues, 2019)."], "quench_ps": 13.8, "partly_crystallised": false, "strongest_bragg_peak_of_the_cations": 0.286, "barriers_ev": {"electrons": -1.328, "holes": 1.062}, "r2scan_gap_at_one_k_point_ev": 1.386, "largest_force_left_ev_angstrom": 0.074, "structure_from_learned_potential": {"lattice_angstrom": [[9.567, 5.524, 0.0], [-9.567, 5.524, 0.0], [0.0, 0.0, 45.568]], "sites_fractional": [["Ga", 0.9963, 0.499, 0.6133], ["Ga", 0.1667, 0.8309, 0.618], ["Ga", 0.9945, 0.9929, 0.6162], ["Ga", 0.1611, 0.3261, 0.615], ["Ga", 0.3317, 0.6663, 0.612], ["Ga", 0.3262, 0.1576, 0.6152], ["Ga", 0.4948, 0.4956, 0.6146], ["Ga", 0.6642, 0.8329, 0.6154], ["Ga", 0.4972, 0.998, 0.6185], ["Ga", 0.6645, 0.3324, 0.6159], ["Ga", 0.8306, 0.6653, 0.6173], ["Ga", 0.8324, 0.1677, 0.617], ["N", 0.1632, 0.6658, 0.6008], ["N", 0.3328, 0.994, 0.6021], ["N", 0.161, 0.1586, 0.6008], ["N", 0.3283, 0.4951, 0.601], ["N", 0.501, 0.8365, 0.6011], ["N", 0.4947, 0.3276, 0.6023], ["N", 0.6626, 0.6649, 0.6018], ["N", 0.8318, 0.0002, 0.6025], ["N", 0.6631, 0.1641, 0.6026], ["N", 0.829, 0.4997, 0.6012], ["N", 0.9999, 0.83, 0.6026], ["N", 0.9957, 0.3312, 0.6012], ["Ga", 0.1657, 0.6673, 0.5584], ["Ga", 0.3336, 0.9985, 0.5594], ["Ga", 0.1658, 0.1652, 0.5587], ["Ga", 0.3325, 0.4988, 0.5584], ["Ga", 0.501, 0.8352, 0.5587], ["Ga", 0.4994, 0.3322, 0.5591], ["Ga", 0.6666, 0.6668, 0.5591], ["Ga", 0.8336, 0.0005, 0.5593], ["Ga", 0.6658, 0.1658, 0.5596], ["Ga", 0.8323, 0.5003, 0.5588], ["Ga", 0.0005, 0.8328, 0.5596], ["Ga", 0.9992, 0.3325, 0.5587], ["N", 0.0, 0.5, 0.5447], ["N", 0.1667, 0.8333, 0.5447], ["N", 0.0, 0.0, 0.5447], ["N", 0.1667, 0.3333, 0.5447], ["N", 0.3333, 0.6667, 0.5447], ["N", 0.3333, 0.1667, 0.5447], ["N", 0.5, 0.5, 0.5447], ["N", 0.6667, 0.8333, 0.5447], ["N", 0.5, 0.0, 0.5447], ["N", 0.6667, 0.3333, 0.5447], ["N", 0.8333, 0.6667, 0.5447], ["N", 0.8333, 0.1667, 0.5447], ["Ga", 0.0, 0.5, 0.5017], ["Ga", 0.1667, 0.8333, 0.5017], ["Ga", 0.0, 0.0, 0.5017], ["Ga", 0.1667, 0.3333, 0.5017], ["Ga", 0.3333, 0.6667, 0.5017], ["Ga", 0.3333, 0.1667, 0.5017], ["Ga", 0.5, 0.5, 0.5017], ["Ga", 0.6667, 0.8333, 0.5017], ["Ga", 0.5, 0.0, 0.5017], ["Ga", 0.6667, 0.3333, 0.5017], ["Ga", 0.8333, 0.6667, 0.5017], ["Ga", 0.8333, 0.1667, 0.5017], ["N", 0.1667, 0.6667, 0.4877], ["N", 0.3333, 1.0, 0.4877], ["N", 0.1667, 0.1667, 0.4877], ["N", 0.3333, 0.5, 0.4877], ["N", 0.5, 0.8333, 0.4877], ["N", 0.5, 0.3333, 0.4877], ["N", 0.6667, 0.6667, 0.4877], ["N", 0.8333, 1.0, 0.4877], ["N", 0.6667, 0.1667, 0.4877], ["N", 0.8333, 0.5, 0.4877], ["N", 0.0, 0.8333, 0.4877], ["N", 1.0, 0.3333, 0.4877], ["Ga", 0.1667, 0.6667, 0.4447], ["Ga", 0.3333, 1.0, 0.4447], ["Ga", 0.1667, 0.1667, 0.4447], ["Ga", 0.3333, 0.5, 0.4447], ["Ga", 0.5, 0.8333, 0.4447], ["Ga", 0.5, 0.3333, 0.4447], ["Ga", 0.6667, 0.6667, 0.4447], ["Ga", 0.8333, 1.0, 0.4447], ["Ga", 0.6667, 0.1667, 0.4447], ["Ga", 0.8333, 0.5, 0.4447], ["Ga", 0.0, 0.8333, 0.4447], ["Ga", 1.0, 0.3333, 0.4447], ["N", 0.0, 0.5, 0.4307], ["N", 0.1667, 0.8333, 0.4307], ["N", 0.0, 0.0, 0.4307], ["N", 0.1667, 0.3333, 0.4307], ["N", 0.3333, 0.6667, 0.4307], ["N", 0.3333, 0.1667, 0.4307], ["N", 0.5, 0.5, 0.4307], ["N", 0.6667, 0.8333, 0.4307], ["N", 0.5, 0.0, 0.4307], ["N", 0.6667, 0.3333, 0.4307], ["N", 0.8333, 0.6667, 0.4307], ["N", 0.8333, 0.1667, 0.4307], ["Ga", 0.0, 0.5, 0.3877], ["Ga", 0.1667, 0.8333, 0.3877], ["Ga", 0.0, 0.0, 0.3877], ["Ga", 0.1667, 0.3333, 0.3877], ["Ga", 0.3333, 0.6667, 0.3877], ["Ga", 0.3333, 0.1667, 0.3877], ["Ga", 0.5, 0.5, 0.3877], ["Ga", 0.6667, 0.8333, 0.3877], ["Ga", 0.5, 0.0, 0.3877], ["Ga", 0.6667, 0.3333, 0.3877], ["Ga", 0.8333, 0.6667, 0.3877], ["Ga", 0.8333, 0.1667, 0.3877], ["N", 0.1667, 0.6667, 0.3737], ["N", 0.3333, 1.0, 0.3737], ["N", 0.1667, 0.1667, 0.3737], ["N", 0.3333, 0.5, 0.3737], ["N", 0.5, 0.8333, 0.3737], ["N", 0.5, 0.3333, 0.3737], ["N", 0.6667, 0.6667, 0.3737], ["N", 0.8333, 1.0, 0.3737], ["N", 0.6667, 0.1667, 0.3737], ["N", 0.8333, 0.5, 0.3737], ["N", 0.0, 0.8333, 0.3737], ["N", 1.0, 0.3333, 0.3737], ["H", 0.3333, 1.0, 0.3513], ["H", 0.1667, 0.1667, 0.3513], ["H", 0.3333, 0.5, 0.3513], ["H", 0.5, 0.8333, 0.3513], ["H", 0.6667, 0.6667, 0.3513], ["H", 0.6667, 0.1667, 0.3513], ["H", 0.8333, 0.5, 0.3513], ["H", 0.0, 0.8333, 0.3513], ["H", 1.0, 0.3333, 0.3513], ["Ga", 0.9994, 0.4966, 0.998], ["Ga", 0.1644, 0.8299, 0.0008], ["Ga", 0.9938, 0.9939, 0.0009], ["Ga", 0.1649, 0.3325, 0.0016], ["Ga", 0.3328, 0.6667, 0.9998], ["Ga", 0.3318, 0.1636, 0.001], ["Ga", 0.4988, 0.4975, 0.9987], ["Ga", 0.6635, 0.8314, 0.999], ["Ga", 0.4978, 0.9958, 0.0002], ["Ga", 0.6634, 0.3296, 0.9985], ["Ga", 0.8283, 0.6621, 0.999], ["Ga", 0.8343, 0.1635, 0.9974], ["N", 0.1628, 0.6626, 0.0141], ["N", 0.3317, 0.9983, 0.0149], ["N", 0.1635, 0.1625, 0.0138], ["N", 0.3343, 0.4989, 0.0138], ["N", 0.5003, 0.833, 0.0148], ["N", 0.4982, 0.3307, 0.014], ["N", 0.6629, 0.663, 0.0137], ["N", 0.831, 0.9984, 0.0142], ["N", 0.667, 0.1651, 0.0125], ["N", 0.8305, 0.4962, 0.0125], ["N", 0.9954, 0.8268, 0.0143], ["N", 0.9976, 0.3308, 0.0142], ["Ga", 0.1659, 0.6656, 0.0565], ["Ga", 0.3335, 0.9998, 0.0572], ["Ga", 0.1661, 0.1659, 0.0569], ["Ga", 0.3344, 0.5006, 0.0566], ["Ga", 0.5004, 0.8334, 0.0568], ["Ga", 0.5004, 0.3336, 0.0566], ["Ga", 0.6662, 0.6664, 0.0563], ["Ga", 0.8326, 0.0001, 0.0565], ["Ga", 0.6674, 0.1668, 0.0559], ["Ga", 0.8333, 0.4996, 0.0559], ["Ga", 0.9992, 0.8319, 0.0568], ["Ga", 0.999, 0.333, 0.0565], ["N", 0.0, 0.5, 0.071], ["N", 0.1667, 0.8333, 0.071], ["N", 0.0, 0.0, 0.071], ["N", 0.1667, 0.3333, 0.071], ["N", 0.3333, 0.6667, 0.071], ["N", 0.3333, 0.1667, 0.071], ["N", 0.5, 0.5, 0.071], ["N", 0.6667, 0.8333, 0.071], ["N", 0.5, 0.0, 0.071], ["N", 0.6667, 0.3333, 0.071], ["N", 0.8333, 0.6667, 0.071], ["N", 0.8333, 0.1667, 0.071], ["Ga", 0.0, 0.5, 0.114], ["Ga", 0.1667, 0.8333, 0.114], ["Ga", 0.0, 0.0, 0.114], ["Ga", 0.1667, 0.3333, 0.114], ["Ga", 0.3333, 0.6667, 0.114], ["Ga", 0.3333, 0.1667, 0.114], ["Ga", 0.5, 0.5, 0.114], ["Ga", 0.6667, 0.8333, 0.114], ["Ga", 0.5, 0.0, 0.114], ["Ga", 0.6667, 0.3333, 0.114], ["Ga", 0.8333, 0.6667, 0.114], ["Ga", 0.8333, 0.1667, 0.114], ["N", 0.1667, 0.6667, 0.128], ["N", 0.3333, 1.0, 0.128], ["N", 0.1667, 0.1667, 0.128], ["N", 0.3333, 0.5, 0.128], ["N", 0.5, 0.8333, 0.128], ["N", 0.5, 0.3333, 0.128], ["N", 0.6667, 0.6667, 0.128], ["N", 0.8333, 1.0, 0.128], ["N", 0.6667, 0.1667, 0.128], ["N", 0.8333, 0.5, 0.128], ["N", 0.0, 0.8333, 0.128], ["N", 1.0, 0.3333, 0.128], ["Ga", 0.1667, 0.6667, 0.171], ["Ga", 0.3333, 1.0, 0.171], ["Ga", 0.1667, 0.1667, 0.171], ["Ga", 0.3333, 0.5, 0.171], ["Ga", 0.5, 0.8333, 0.171], ["Ga", 0.5, 0.3333, 0.171], ["Ga", 0.6667, 0.6667, 0.171], ["Ga", 0.8333, 1.0, 0.171], ["Ga", 0.6667, 0.1667, 0.171], ["Ga", 0.8333, 0.5, 0.171], ["Ga", 0.0, 0.8333, 0.171], ["Ga", 1.0, 0.3333, 0.171], ["N", 0.0, 0.5, 0.185], ["N", 0.1667, 0.8333, 0.185], ["N", 0.0, 0.0, 0.185], ["N", 0.1667, 0.3333, 0.185], ["N", 0.3333, 0.6667, 0.185], ["N", 0.3333, 0.1667, 0.185], ["N", 0.5, 0.5, 0.185], ["N", 0.6667, 0.8333, 0.185], ["N", 0.5, 0.0, 0.185], ["N", 0.6667, 0.3333, 0.185], ["N", 0.8333, 0.6667, 0.185], ["N", 0.8333, 0.1667, 0.185], ["Ga", 0.0, 0.5, 0.228], ["Ga", 0.1667, 0.8333, 0.228], ["Ga", 0.0, 0.0, 0.228], ["Ga", 0.1667, 0.3333, 0.228], ["Ga", 0.3333, 0.6667, 0.228], ["Ga", 0.3333, 0.1667, 0.228], ["Ga", 0.5, 0.5, 0.228], ["Ga", 0.6667, 0.8333, 0.228], ["Ga", 0.5, 0.0, 0.228], ["Ga", 0.6667, 0.3333, 0.228], ["Ga", 0.8333, 0.6667, 0.228], ["Ga", 0.8333, 0.1667, 0.228], ["N", 0.1667, 0.6667, 0.242], ["N", 0.3333, 1.0, 0.242], ["N", 0.1667, 0.1667, 0.242], ["N", 0.3333, 0.5, 0.242], ["N", 0.5, 0.8333, 0.242], ["N", 0.5, 0.3333, 0.242], ["N", 0.6667, 0.6667, 0.242], ["N", 0.8333, 1.0, 0.242], ["N", 0.6667, 0.1667, 0.242], ["N", 0.8333, 0.5, 0.242], ["N", 0.0, 0.8333, 0.242], ["N", 1.0, 0.3333, 0.242], ["H", 0.3333, 1.0, 0.2644], ["H", 0.1667, 0.1667, 0.2644], ["H", 0.3333, 0.5, 0.2644], ["H", 0.5, 0.8333, 0.2644], ["H", 0.6667, 0.6667, 0.2644], ["H", 0.6667, 0.1667, 0.2644], ["H", 0.8333, 0.5, 0.2644], ["H", 0.0, 0.8333, 0.2644], ["H", 1.0, 0.3333, 0.2644], ["O", 0.129, 0.5657, 0.815], ["O", 0.673, 0.8392, 0.9596], ["O", 0.6344, 0.6473, 0.6975], ["O", 0.4993, 0.0071, 0.6607], ["Sn", 0.7915, 0.7778, 0.8657], ["O", 0.3835, 0.1203, 0.846], ["Sn", 0.8412, 0.3602, 0.682], ["Sn", 0.8287, 0.8065, 0.6865], ["O", 0.5283, 0.9429, 0.8401], ["O", 0.324, 0.5024, 0.9156], ["O", 0.3226, 0.9921, 0.9143], ["O", 0.6575, 0.8401, 0.6565], ["O", 0.18, 0.6743, 0.9111], ["O", 0.6395, 0.0079, 0.7483], ["Sn", 0.0376, 0.6879, 0.8895], ["O", 0.1978, 0.1599, 0.8665], ["Sn", 0.3289, 0.9819, 0.688], ["Sn", 0.6699, 0.0092, 0.6845], ["O", 0.4365, 0.0111, 0.7282], ["O", 0.8096, 0.9651, 0.7077], ["O", 0.8019, 0.4767, 0.9064], ["O", 0.4545, 0.4417, 0.7215], ["O", 0.6382, 0.1472, 0.9091], ["Sn", 0.8335, 0.582, 0.7428], ["Sn", 0.0045, 0.3342, 0.9384], ["O", 0.3106, 0.6654, 0.8569], ["O", 0.0323, 0.306, 0.8956], ["Sn", 0.1643, 0.9939, 0.8402], ["Sn", 0.648, 0.5213, 0.8127], ["O", 0.5766, 0.1339, 0.7918], ["O", 0.8843, 0.2574, 0.8021], ["O", 0.4474, 0.2145, 0.7593], ["O", 0.8938, 0.7694, 0.7246], ["Sn", 0.7102, 0.121, 0.8214], ["O", 0.1986, 0.0424, 0.708], ["O", 0.7799, 0.3711, 0.7564], ["Sn", 0.5867, 0.4386, 0.6856], ["O", 0.968, 0.9525, 0.8504], ["O", 0.3438, 0.6893, 0.6516], ["Sn", 0.1397, 0.1404, 0.6758], ["Sn", 0.4449, 0.6424, 0.8873], ["O", 0.859, 0.1663, 0.9576], ["O", 0.1946, 0.1243, 0.8042], ["O", 0.6129, 0.4633, 0.8579], ["O", 0.1783, 0.8457, 0.9606], ["O", 0.6799, 0.3566, 0.656], ["O", 0.7141, 0.1907, 0.7067], ["O", 0.879, 0.6589, 0.8631], ["Sn", 0.324, 0.2332, 0.7305], ["O", 0.1594, 0.2504, 0.7126], ["O", 0.9999, 0.8287, 0.9114], ["O", 0.5182, 0.8269, 0.7035], ["O", 0.0241, 0.4636, 0.7075], ["Sn", 0.1494, 0.4646, 0.8531], ["O", 0.1659, 0.8212, 0.8559], ["Sn", 0.5825, 0.7825, 0.812], ["O", 0.8006, 0.4686, 0.8172], ["Sn", 0.6157, 0.0061, 0.8811], ["Sn", 0.4312, 0.8288, 0.7432], ["O", 0.6004, 0.7629, 0.8588], ["O", 0.4782, 0.4897, 0.6554], ["O", 0.2823, 0.1069, 0.6539], ["Sn", 0.4047, 0.3101, 0.8589], ["O", 0.3267, 0.1652, 0.9589], ["O", 0.77, 0.4793, 0.7043], ["O", 0.8364, 0.937, 0.899], ["Sn", 0.7862, 0.9563, 0.7548], ["O", 0.0838, 0.2782, 0.835], ["O", 0.0661, 0.3814, 0.7664], ["O", 0.4172, 0.8001, 0.7912], ["O", 0.745, 0.7285, 0.8208], ["O", 0.9954, 0.6268, 0.7672], ["O", 0.1427, 0.1522, 0.9191], ["O", 0.9869, 0.9589, 0.9608], ["O", 0.6612, 0.5392, 0.7674], ["O", 0.9924, 0.4837, 0.958], ["O", 0.8008, 0.0768, 0.8596], ["O", 0.4645, 0.3396, 0.8134], ["Sn", 0.2781, 0.7767, 0.8242], ["O", 0.2755, 0.5315, 0.6927], ["Sn", 0.1731, 0.4296, 0.7295], ["O", 0.6779, 0.2274, 0.8532], ["O", 0.7375, 0.9699, 0.8006], ["Sn", 0.314, 0.3356, 0.9342], ["Sn", 0.9449, 0.452, 0.7889], ["O", 0.1836, 0.8163, 0.6585], ["Sn", 0.6148, 0.1811, 0.7469], ["O", 0.6689, 0.6619, 0.9067], ["Sn", 0.1692, 0.6352, 0.6796], ["Sn", 0.401, 0.1424, 0.8008], ["Sn", 0.8132, 0.8268, 0.9365], ["Sn", 0.0922, 0.2335, 0.7914], ["O", 0.8143, 0.1758, 0.6577], ["O", 0.4832, 0.576, 0.8031], ["O", 0.8192, 0.6698, 0.6567], ["Sn", 0.7824, 0.4292, 0.8629], ["O", 0.3483, 0.4592, 0.8605], ["O", 0.9971, 0.5052, 0.654], ["O", 0.982, 0.08, 0.7631], ["O", 0.9734, 0.9722, 0.6583], ["O", 0.346, 0.6851, 0.9611], ["O", 0.9949, 0.5011, 0.8676], ["O", 0.1684, 0.34, 0.9609], ["Sn", 0.4746, 0.6567, 0.6784], ["Sn", 0.4962, 0.1547, 0.9335], ["O", 0.8006, 0.6524, 0.9579], ["O", 0.2761, 0.3438, 0.763], ["Sn", 0.999, 0.1208, 0.8779], ["O", 0.2558, 0.7828, 0.7105], ["O", 0.6373, 0.3241, 0.9573], ["Sn", 0.4818, 0.5511, 0.7591], ["O", 0.4681, 0.3164, 0.9087], ["O", 0.6153, 0.7668, 0.7606], ["O", 0.494, 0.4704, 0.9577], ["O", 0.4787, 0.9972, 0.9599], ["O", 0.2552, 0.9293, 0.8047], ["Sn", 0.3293, 0.8178, 0.9363], ["O", 0.4839, 0.832, 0.905], ["Sn", 0.1535, 0.9867, 0.9356], ["O", 0.4627, 0.2367, 0.6985], ["O", 0.1291, 0.2849, 0.6533], ["O", 0.3427, 0.6131, 0.7466], ["Sn", 0.6613, 0.4926, 0.9311]]}, "structure_after_r2scan": {"lattice_angstrom": [[9.567, 5.524, 0.0], [-9.567, 5.524, 0.0], [0.0, 0.0, 45.568]], "sites_fractional": [["Ga", 0.9993, 0.5036, 0.6131], ["Ga", 0.1686, 0.8348, 0.6175], ["Ga", 0.9978, 0.9978, 0.6163], ["Ga", 0.1639, 0.3308, 0.615], ["Ga", 0.3343, 0.6707, 0.6117], ["Ga", 0.3298, 0.1621, 0.6152], ["Ga", 0.4969, 0.5005, 0.6145], ["Ga", 0.6672, 0.8377, 0.6151], ["Ga", 0.4992, 0.0024, 0.6183], ["Ga", 0.6675, 0.3374, 0.6159], ["Ga", 0.8326, 0.6698, 0.6172], ["Ga", 0.8348, 0.1725, 0.6168], ["N", 0.1659, 0.67, 0.6007], ["N", 0.3348, 0.9982, 0.602], ["N", 0.1639, 0.1628, 0.6011], ["N", 0.3305, 0.4995, 0.6009], ["N", 0.5036, 0.8409, 0.601], ["N", 0.4975, 0.3324, 0.6025], ["N", 0.6651, 0.6692, 0.6017], ["N", 0.8352, 0.0049, 0.6025], ["N", 0.6653, 0.1685, 0.6027], ["N", 0.832, 0.5043, 0.6012], ["N", 0.0017, 0.8343, 0.6026], ["N", 0.9986, 0.3353, 0.6012], ["Ga", 0.1661, 0.6677, 0.5582], ["Ga", 0.3339, 0.9991, 0.5592], ["Ga", 0.1661, 0.1656, 0.5587], ["Ga", 0.3328, 0.4993, 0.5583], ["Ga", 0.5015, 0.8359, 0.5585], ["Ga", 0.4997, 0.3329, 0.559], ["Ga", 0.667, 0.6673, 0.5589], ["Ga", 0.8341, 0.0012, 0.5592], ["Ga", 0.666, 0.1664, 0.5595], ["Ga", 0.8327, 0.501, 0.5587], ["Ga", 0.0005, 0.8333, 0.5595], ["Ga", 0.9995, 0.3331, 0.5586], ["N", 0.0, 0.5, 0.5447], ["N", 0.1667, 0.8333, 0.5447], ["N", 0.0, 0.0, 0.5447], ["N", 0.1667, 0.3333, 0.5447], ["N", 0.3333, 0.6667, 0.5447], ["N", 0.3333, 0.1667, 0.5447], ["N", 0.5, 0.5, 0.5447], ["N", 0.6667, 0.8333, 0.5447], ["N", 0.5, 0.0, 0.5447], ["N", 0.6667, 0.3333, 0.5447], ["N", 0.8333, 0.6667, 0.5447], ["N", 0.8333, 0.1667, 0.5447], ["Ga", 0.0, 0.5, 0.5017], ["Ga", 0.1667, 0.8333, 0.5017], ["Ga", 0.0, 0.0, 0.5017], ["Ga", 0.1667, 0.3333, 0.5017], ["Ga", 0.3333, 0.6667, 0.5017], ["Ga", 0.3333, 0.1667, 0.5017], ["Ga", 0.5, 0.5, 0.5017], ["Ga", 0.6667, 0.8333, 0.5017], ["Ga", 0.5, 0.0, 0.5017], ["Ga", 0.6667, 0.3333, 0.5017], ["Ga", 0.8333, 0.6667, 0.5017], ["Ga", 0.8333, 0.1667, 0.5017], ["N", 0.1667, 0.6667, 0.4877], ["N", 0.3333, 1.0, 0.4877], ["N", 0.1667, 0.1667, 0.4877], ["N", 0.3333, 0.5, 0.4877], ["N", 0.5, 0.8333, 0.4877], ["N", 0.5, 0.3333, 0.4877], ["N", 0.6667, 0.6667, 0.4877], ["N", 0.8333, 1.0, 0.4877], ["N", 0.6667, 0.1667, 0.4877], ["N", 0.8333, 0.5, 0.4877], ["N", 0.0, 0.8333, 0.4877], ["N", 1.0, 0.3333, 0.4877], ["Ga", 0.1667, 0.6667, 0.4447], ["Ga", 0.3333, 1.0, 0.4447], ["Ga", 0.1667, 0.1667, 0.4447], ["Ga", 0.3333, 0.5, 0.4447], ["Ga", 0.5, 0.8333, 0.4447], ["Ga", 0.5, 0.3333, 0.4447], ["Ga", 0.6667, 0.6667, 0.4447], ["Ga", 0.8333, 1.0, 0.4447], ["Ga", 0.6667, 0.1667, 0.4447], ["Ga", 0.8333, 0.5, 0.4447], ["Ga", 0.0, 0.8333, 0.4447], ["Ga", 1.0, 0.3333, 0.4447], ["N", 0.0, 0.5, 0.4307], ["N", 0.1667, 0.8333, 0.4307], ["N", 0.0, 0.0, 0.4307], ["N", 0.1667, 0.3333, 0.4307], ["N", 0.3333, 0.6667, 0.4307], ["N", 0.3333, 0.1667, 0.4307], ["N", 0.5, 0.5, 0.4307], ["N", 0.6667, 0.8333, 0.4307], ["N", 0.5, 0.0, 0.4307], ["N", 0.6667, 0.3333, 0.4307], ["N", 0.8333, 0.6667, 0.4307], ["N", 0.8333, 0.1667, 0.4307], ["Ga", 0.0, 0.5, 0.3877], ["Ga", 0.1667, 0.8333, 0.3877], ["Ga", 0.0, 0.0, 0.3877], ["Ga", 0.1667, 0.3333, 0.3877], ["Ga", 0.3333, 0.6667, 0.3877], ["Ga", 0.3333, 0.1667, 0.3877], ["Ga", 0.5, 0.5, 0.3877], ["Ga", 0.6667, 0.8333, 0.3877], ["Ga", 0.5, 0.0, 0.3877], ["Ga", 0.6667, 0.3333, 0.3877], ["Ga", 0.8333, 0.6667, 0.3877], ["Ga", 0.8333, 0.1667, 0.3877], ["N", 0.1667, 0.6667, 0.3737], ["N", 0.3333, 1.0, 0.3737], ["N", 0.1667, 0.1667, 0.3737], ["N", 0.3333, 0.5, 0.3737], ["N", 0.5, 0.8333, 0.3737], ["N", 0.5, 0.3333, 0.3737], ["N", 0.6667, 0.6667, 0.3737], ["N", 0.8333, 1.0, 0.3737], ["N", 0.6667, 0.1667, 0.3737], ["N", 0.8333, 0.5, 0.3737], ["N", 0.0, 0.8333, 0.3737], ["N", 1.0, 0.3333, 0.3737], ["H", 0.3333, 1.0, 0.3513], ["H", 0.1667, 0.1667, 0.3513], ["H", 0.3333, 0.5, 0.3513], ["H", 0.5, 0.8333, 0.3513], ["H", 0.6667, 0.6667, 0.3513], ["H", 0.6667, 0.1667, 0.3513], ["H", 0.8333, 0.5, 0.3513], ["H", 0.0, 0.8333, 0.3513], ["H", 1.0, 0.3333, 0.3513], ["Ga", 0.0023, 0.4984, 0.9988], ["Ga", 0.1671, 0.8308, 0.0014], ["Ga", 0.9974, 0.9957, 0.0014], ["Ga", 0.1682, 0.3336, 0.0018], ["Ga", 0.3353, 0.6675, 0.0004], ["Ga", 0.3345, 0.1652, 0.001], ["Ga", 0.5029, 0.4994, 0.999], ["Ga", 0.6663, 0.8327, 0.9996], ["Ga", 0.5011, 0.9983, 0.0006], ["Ga", 0.6655, 0.3293, 0.9987], ["Ga", 0.8316, 0.6625, 0.0002], ["Ga", 0.8377, 0.1655, 0.9982], ["N", 0.1657, 0.6643, 0.0145], ["N", 0.3344, 0.9999, 0.0147], ["N", 0.1665, 0.1638, 0.014], ["N", 0.3376, 0.5, 0.0138], ["N", 0.5027, 0.8347, 0.0147], ["N", 0.5012, 0.3318, 0.0139], ["N", 0.6661, 0.6644, 0.014], ["N", 0.8341, 0.9997, 0.0143], ["N", 0.6698, 0.1662, 0.0128], ["N", 0.8323, 0.4957, 0.0128], ["N", 0.9985, 0.8283, 0.0145], ["N", 0.0016, 0.3327, 0.0144], ["Ga", 0.1663, 0.6659, 0.0569], ["Ga", 0.3337, 0.0001, 0.0572], ["Ga", 0.1666, 0.1662, 0.0571], ["Ga", 0.3347, 0.5006, 0.0568], ["Ga", 0.5007, 0.8338, 0.057], ["Ga", 0.5006, 0.3336, 0.0567], ["Ga", 0.6663, 0.6665, 0.0567], ["Ga", 0.833, 0.0003, 0.0568], ["Ga", 0.6675, 0.1669, 0.0562], ["Ga", 0.8333, 0.4993, 0.0563], ["Ga", 0.9996, 0.8322, 0.0572], ["Ga", 0.9996, 0.3333, 0.0568], ["N", 0.0, 0.5, 0.071], ["N", 0.1667, 0.8333, 0.071], ["N", 0.0, 0.0, 0.071], ["N", 0.1667, 0.3333, 0.071], ["N", 0.3333, 0.6667, 0.071], ["N", 0.3333, 0.1667, 0.071], ["N", 0.5, 0.5, 0.071], ["N", 0.6667, 0.8333, 0.071], ["N", 0.5, 0.0, 0.071], ["N", 0.6667, 0.3333, 0.071], ["N", 0.8333, 0.6667, 0.071], ["N", 0.8333, 0.1667, 0.071], ["Ga", 0.0, 0.5, 0.114], ["Ga", 0.1667, 0.8333, 0.114], ["Ga", 0.0, 0.0, 0.114], ["Ga", 0.1667, 0.3333, 0.114], ["Ga", 0.3333, 0.6667, 0.114], ["Ga", 0.3333, 0.1667, 0.114], ["Ga", 0.5, 0.5, 0.114], ["Ga", 0.6667, 0.8333, 0.114], ["Ga", 0.5, 0.0, 0.114], ["Ga", 0.6667, 0.3333, 0.114], ["Ga", 0.8333, 0.6667, 0.114], ["Ga", 0.8333, 0.1667, 0.114], ["N", 0.1667, 0.6667, 0.128], ["N", 0.3333, 1.0, 0.128], ["N", 0.1667, 0.1667, 0.128], ["N", 0.3333, 0.5, 0.128], ["N", 0.5, 0.8333, 0.128], ["N", 0.5, 0.3333, 0.128], ["N", 0.6667, 0.6667, 0.128], ["N", 0.8333, 1.0, 0.128], ["N", 0.6667, 0.1667, 0.128], ["N", 0.8333, 0.5, 0.128], ["N", 0.0, 0.8333, 0.128], ["N", 1.0, 0.3333, 0.128], ["Ga", 0.1667, 0.6667, 0.171], ["Ga", 0.3333, 1.0, 0.171], ["Ga", 0.1667, 0.1667, 0.171], ["Ga", 0.3333, 0.5, 0.171], ["Ga", 0.5, 0.8333, 0.171], ["Ga", 0.5, 0.3333, 0.171], ["Ga", 0.6667, 0.6667, 0.171], ["Ga", 0.8333, 1.0, 0.171], ["Ga", 0.6667, 0.1667, 0.171], ["Ga", 0.8333, 0.5, 0.171], ["Ga", 0.0, 0.8333, 0.171], ["Ga", 1.0, 0.3333, 0.171], ["N", 0.0, 0.5, 0.185], ["N", 0.1667, 0.8333, 0.185], ["N", 0.0, 0.0, 0.185], ["N", 0.1667, 0.3333, 0.185], ["N", 0.3333, 0.6667, 0.185], ["N", 0.3333, 0.1667, 0.185], ["N", 0.5, 0.5, 0.185], ["N", 0.6667, 0.8333, 0.185], ["N", 0.5, 0.0, 0.185], ["N", 0.6667, 0.3333, 0.185], ["N", 0.8333, 0.6667, 0.185], ["N", 0.8333, 0.1667, 0.185], ["Ga", 0.0, 0.5, 0.228], ["Ga", 0.1667, 0.8333, 0.228], ["Ga", 0.0, 0.0, 0.228], ["Ga", 0.1667, 0.3333, 0.228], ["Ga", 0.3333, 0.6667, 0.228], ["Ga", 0.3333, 0.1667, 0.228], ["Ga", 0.5, 0.5, 0.228], ["Ga", 0.6667, 0.8333, 0.228], ["Ga", 0.5, 0.0, 0.228], ["Ga", 0.6667, 0.3333, 0.228], ["Ga", 0.8333, 0.6667, 0.228], ["Ga", 0.8333, 0.1667, 0.228], ["N", 0.1667, 0.6667, 0.242], ["N", 0.3333, 1.0, 0.242], ["N", 0.1667, 0.1667, 0.242], ["N", 0.3333, 0.5, 0.242], ["N", 0.5, 0.8333, 0.242], ["N", 0.5, 0.3333, 0.242], ["N", 0.6667, 0.6667, 0.242], ["N", 0.8333, 1.0, 0.242], ["N", 0.6667, 0.1667, 0.242], ["N", 0.8333, 0.5, 0.242], ["N", 0.0, 0.8333, 0.242], ["N", 1.0, 0.3333, 0.242], ["H", 0.3333, 1.0, 0.2644], ["H", 0.1667, 0.1667, 0.2644], ["H", 0.3333, 0.5, 0.2644], ["H", 0.5, 0.8333, 0.2644], ["H", 0.6667, 0.6667, 0.2644], ["H", 0.6667, 0.1667, 0.2644], ["H", 0.8333, 0.5, 0.2644], ["H", 0.0, 0.8333, 0.2644], ["H", 1.0, 0.3333, 0.2644], ["O", 0.1314, 0.5792, 0.8117], ["O", 0.6778, 0.8376, 0.9602], ["O", 0.6415, 0.6631, 0.6974], ["O", 0.5031, 0.0176, 0.6606], ["Sn", 0.8002, 0.7768, 0.8686], ["O", 0.3919, 0.1346, 0.8457], ["Sn", 0.8488, 0.3743, 0.6819], ["Sn", 0.8328, 0.8232, 0.6858], ["O", 0.5603, 0.954, 0.8425], ["O", 0.3374, 0.5022, 0.9163], ["O", 0.3312, 0.9948, 0.9145], ["O", 0.664, 0.8523, 0.6563], ["O", 0.1975, 0.6818, 0.9097], ["O", 0.6532, 0.0286, 0.7485], ["Sn", 0.0581, 0.7012, 0.8883], ["O", 0.2083, 0.1807, 0.8651], ["Sn", 0.3314, 0.9869, 0.688], ["Sn", 0.6756, 0.0251, 0.6842], ["O", 0.4449, 0.0217, 0.7278], ["O", 0.8151, 0.9819, 0.7071], ["O", 0.8056, 0.4692, 0.9063], ["O", 0.4673, 0.4643, 0.7232], ["O", 0.6526, 0.1352, 0.9078], ["Sn", 0.8392, 0.6024, 0.7424], ["Sn", 0.0097, 0.3387, 0.9393], ["O", 0.3198, 0.6809, 0.853], ["O", 0.0379, 0.3094, 0.8975], ["Sn", 0.1742, 0.0101, 0.8399], ["Sn", 0.6575, 0.5403, 0.8132], ["O", 0.5841, 0.1464, 0.7925], ["O", 0.89, 0.2751, 0.8034], ["O", 0.4538, 0.2268, 0.7592], ["O", 0.8963, 0.7895, 0.7248], ["Sn", 0.7199, 0.1356, 0.823], ["O", 0.2127, 0.0596, 0.7085], ["O", 0.7785, 0.3859, 0.7561], ["Sn", 0.602, 0.461, 0.6846], ["O", 0.9817, 0.9554, 0.856], ["O", 0.348, 0.6987, 0.6513], ["Sn", 0.1511, 0.1532, 0.676], ["Sn", 0.4297, 0.645, 0.8869], ["O", 0.8631, 0.1717, 0.9585], ["O", 0.2011, 0.1348, 0.8037], ["O", 0.6229, 0.482, 0.8585], ["O", 0.1842, 0.8471, 0.961], ["O", 0.689, 0.3709, 0.656], ["O", 0.721, 0.2067, 0.7066], ["O", 0.8933, 0.6643, 0.8637], ["Sn", 0.3393, 0.2557, 0.7299], ["O", 0.1714, 0.2671, 0.7126], ["O", 0.0102, 0.8338, 0.9115], ["O", 0.5226, 0.842, 0.7026], ["O", 0.0312, 0.4764, 0.7073], ["Sn", 0.1583, 0.4782, 0.8479], ["O", 0.1761, 0.8345, 0.8547], ["Sn", 0.5909, 0.8059, 0.8169], ["O", 0.8108, 0.4898, 0.8166], ["Sn", 0.6546, 0.9871, 0.8848], ["Sn", 0.4486, 0.8435, 0.7437], ["O", 0.6103, 0.7723, 0.8641], ["O", 0.4851, 0.5037, 0.6553], ["O", 0.2931, 0.1186, 0.6545], ["Sn", 0.4161, 0.326, 0.8591], ["O", 0.3293, 0.1668, 0.959], ["O", 0.7835, 0.5, 0.704], ["O", 0.83, 0.9466, 0.9016], ["Sn", 0.7926, 0.968, 0.7545], ["O", 0.1029, 0.2961, 0.8313], ["O", 0.0625, 0.3848, 0.7647], ["O", 0.4293, 0.8203, 0.792], ["O", 0.753, 0.7451, 0.8243], ["O", 0.0002, 0.6395, 0.7662], ["O", 0.149, 0.1505, 0.9182], ["O", 0.9953, 0.9633, 0.9611], ["O", 0.6743, 0.5686, 0.7685], ["O", 0.0025, 0.4909, 0.9586], ["O", 0.8285, 0.0973, 0.8597], ["O", 0.4729, 0.3576, 0.8135], ["Sn", 0.2735, 0.7847, 0.8207], ["O", 0.2864, 0.5491, 0.6936], ["Sn", 0.1807, 0.4452, 0.7294], ["O", 0.6855, 0.2468, 0.8525], ["O", 0.7465, 0.9811, 0.8001], ["Sn", 0.3231, 0.3345, 0.9349], ["Sn", 0.9423, 0.4603, 0.7869], ["O", 0.186, 0.8249, 0.6581], ["Sn", 0.6197, 0.1935, 0.7468], ["O", 0.6978, 0.6695, 0.9082], ["Sn", 0.1757, 0.6469, 0.6792], ["Sn", 0.4111, 0.1591, 0.8008], ["Sn", 0.8213, 0.8271, 0.9381], ["Sn", 0.1032, 0.2454, 0.7893], ["O", 0.8205, 0.1877, 0.6576], ["O", 0.4983, 0.6036, 0.8042], ["O", 0.8193, 0.6804, 0.6567], ["Sn", 0.7949, 0.4428, 0.8622], ["O", 0.3523, 0.4733, 0.8593], ["O", 0.004, 0.5154, 0.6538], ["O", 0.9889, 0.0877, 0.7626], ["O", 0.9834, 0.9842, 0.6588], ["O", 0.3456, 0.6833, 0.9616], ["O", 0.0105, 0.5108, 0.8667], ["O", 0.1739, 0.3379, 0.9609], ["Sn", 0.4824, 0.672, 0.6779], ["Sn", 0.5143, 0.1549, 0.9309], ["O", 0.8092, 0.6523, 0.9592], ["O", 0.2851, 0.3602, 0.7635], ["Sn", 0.0128, 0.1293, 0.8809], ["O", 0.2579, 0.7936, 0.7103], ["O", 0.6439, 0.3208, 0.9568], ["Sn", 0.4886, 0.5716, 0.7601], ["O", 0.4774, 0.3174, 0.9083], ["O", 0.6129, 0.7837, 0.7561], ["O", 0.504, 0.4709, 0.958], ["O", 0.487, 0.0014, 0.9599], ["O", 0.2619, 0.9446, 0.8036], ["Sn", 0.337, 0.8221, 0.9375], ["O", 0.4877, 0.8299, 0.9068], ["Sn", 0.1633, 0.9902, 0.9362], ["O", 0.4794, 0.2639, 0.699], ["O", 0.1419, 0.2984, 0.6538], ["O", 0.3419, 0.6268, 0.7488], ["Sn", 0.6732, 0.4937, 0.9316]]}, "definitions": "The barrier for holes is the channel's valence edge less the insulator's, and that for electrons is the insulator's conduction edge less the channel's. By our own rule, the glass's valence edge passes over one filled level for every 20 anions, which in oxides usually puts it 0.2 to 0.7 eV under the highest, and with nitrogen can put it further. Its conduction edge passes over up to as many empty levels that are spread over fewer than ten atoms.", "run_times": ["r²SCAN and HSE06 on the channel's crystal (4 atoms): 11 s on 16 vCPUs (Intel Xeon).", "melt, quench and vibrations of the glass with PET-MAD, 6 runs (111 atoms): 838 to 2,584 s each on 4 vCPUs (AMD EPYC, Intel Xeon).", "r²SCAN relaxation of the glass in the DFT code, 6 runs (111 atoms): 96 to 337 s each on 16 vCPUs (AMD EPYC).", "levels of the glass in the DFT code, once with HSE06 and twice with dielectric-dependent PBE0, 6 runs (111 atoms): 281 to 1,157 s each on 16 vCPUs (AMD EPYC, Intel Xeon).", "melt and quench of the insulator on the channel with PET-MAD, 10 runs (291 atoms): 908 to 3,306 s each on 16 vCPUs (AMD EPYC, Intel Xeon).", "r²SCAN relaxation of the stack in the DFT code, 10 runs (381 atoms): 415 to 918 s each on 16 vCPUs (AMD EPYC, Intel Xeon)."]}